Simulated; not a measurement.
{"material": "amorphous Zr₀.₆Ta₀.₄O₂.₂ on GaAs", "family": "amorphous insulators on silicon, germanium and other cubic channels", "design": {"channel": "GaAs", "host": "Zr", "guest": "Ta", "share": 0.4, "nitrogen": 0}, "what": "one periodic stack of amorphous Zr₀.₆Ta₀.₄O₂.₂ and GaAs(001), with two interfaces", "formula": "Ga48Ta16Zr24As40O100", "method": "A stack is periodic, with two abrupt interfaces on GaAs(001), and has no native oxide, interlayer, hydrogen or fixed charge. Both of the channel's faces end in Ga. The insulator has just enough extra anions to take the electrons of the faces' cut bonds. The insulator was melted and quenched between the faces by the learned potential PET-MAD, with every mass set to 25 u, under restraints that keep the channel whole, its back bonds free of anions, the anions apart and the film unpolarised. Then r²SCAN relaxed it for up to about eight steps at one k-point, with the channel's inner planes held, and lined up the two sides by the potentials at their atoms. The insulator's edges are medians over 6 cells of the glass alone, which PET-MAD quenched and r²SCAN relaxed. They are from PBE0 with 1/ε∞ of exact exchange, in one snapshot of PET-MAD's zero-point and 300 K vibrations. The channel's edges are HSE06's at r²SCAN's lattice, with the valence edge raised as spin–orbit coupling raises r²SCAN's. The code is our DFT code, but for the channel's lattice and spin–orbit shift and the glass's ε∞, which are VASP's.", "check_against_measurements": {"summary": "This method failed its check, against internal photoemission from one group on 12 channels and photoemission from seven groups on silicon. Between channels, a change in the insulator's conduction edge over the channel's valence edge was 0.68 eV off (root mean square), where 0.5 was allowed and predicting no change gives 0.70. A change of insulator was 0.69 eV off for electrons, against 0.64, and 0.87 for holes, against 0.92. Without silica, both were about twice as far off as predicting no change. Against internal photoemission, the conduction edges of insulators other than silica lay 0.5 eV too low on silicon, on average, and 0.5 eV too high on germanium. Barriers for holes were 0.7 eV too high on average, and Al₂O₃'s and HfO₂'s on silicon 0.9 to 2.3 eV too high. Nine of the alloy channels weren't compared, SiGe among them. The channel's gap, which the barrier for electrons subtracts, is unchecked, as are the density, the permittivity and the bonds.", "properties": {}}, "caveats": ["The potential feels no long-range field, and it sets where the ions near the interface end up, and so the interface's dipole. Melting eight pairs again in r²SCAN moved their mean barriers by up to 0.7 eV, and the standard errors leave that out.", "A stack has a gap if r²SCAN gives it over 0.3 eV at its one k-point. The others are averaged in, and the mean is unsound if they are the majority.", "By our own rule, a cell is partly crystallised if its cations' strongest Bragg peak is over half a perfect crystal's. Glassy ones have 0.15 to 0.4 of it, and some lie between.", "The hybrid's gaps of these glasses can miss those of real films by about 2 eV either way. Silica's is 9.9 eV against a measured 8.9 (Afanas'ev and Stesmans, 2000)."], "this_stack": {"electron_barrier_ev": 1.385, "hole_barrier_ev": 2.87, "r2scan_gap_at_one_k_point_ev": 1.765}, "mean_of_all_stacks": {"electron_barrier_ev": 1.316, "hole_barrier_ev": 2.94, "percent_with_a_gap": 100.0}, "partly_crystallised": false, "strongest_bragg_peak_of_the_cations": 0.225, "mean_atom_of_the_channel_faces": {"bonds_to_insulator_anions": 2.062, "bonds_to_insulator_cations": 0.188, "bonds_along_the_face": 0.0, "share_with_under_four_bonds": 0.0}, "largest_force_left_ev_angstrom": 0.157, "quench_ps": 13.8, "structure_from_learned_potential": {"lattice_angstrom": [[11.336, 0.0, 0.0], [0.0, 11.336, 0.0], [0.0, 0.0, 31.476]], "sites_fractional": [["Ga", 0.0233, 0.0165, 0.4586], ["Ga", 0.2086, 0.2395, 0.461], ["Ga", 0.9883, 0.497, 0.4506], ["Ga", 0.2666, 0.7731, 0.4573], ["Ga", 0.4841, 0.9841, 0.4515], ["Ga", 0.7734, 0.2756, 0.4405], ["Ga", 0.5317, 0.523, 0.4449], ["Ga", 0.7445, 0.7367, 0.4512], ["As", 0.1203, 0.3733, 0.4084], ["As", 0.3641, 0.1295, 0.4119], ["As", 0.1288, 0.8799, 0.4103], ["As", 0.3728, 0.6298, 0.4101], ["As", 0.626, 0.3781, 0.3983], ["As", 0.8809, 0.1171, 0.408], ["As", 0.6223, 0.8707, 0.4072], ["As", 0.8812, 0.6328, 0.404], ["Ga", 0.0003, 0.2487, 0.361], ["Ga", 0.2526, 0.0041, 0.3624], ["Ga", 0.0041, 0.7561, 0.361], ["Ga", 0.2498, 0.4981, 0.3629], ["Ga", 0.492, 0.2451, 0.3612], ["Ga", 0.7474, 0.997, 0.3618], ["Ga", 0.4992, 0.75, 0.3609], ["Ga", 0.7566, 0.507, 0.3585], ["As", 0.125, 0.125, 0.3151], ["As", 0.375, 0.375, 0.3151], ["As", 0.125, 0.625, 0.3151], ["As", 0.375, 0.875, 0.3151], ["As", 0.625, 0.125, 0.3151], ["As", 0.875, 0.375, 0.3151], ["As", 0.625, 0.625, 0.3151], ["As", 0.875, 0.875, 0.3151], ["Ga", 0.0, 0.0, 0.2701], ["Ga", 0.25, 0.25, 0.2701], ["Ga", 0.0, 0.5, 0.2701], ["Ga", 0.25, 0.75, 0.2701], ["Ga", 0.5, 0.0, 0.2701], ["Ga", 0.75, 0.25, 0.2701], ["Ga", 0.5, 0.5, 0.2701], ["Ga", 0.75, 0.75, 0.2701], ["As", 0.125, 0.375, 0.2251], ["As", 0.375, 0.125, 0.2251], ["As", 0.125, 0.875, 0.2251], ["As", 0.375, 0.625, 0.2251], ["As", 0.625, 0.375, 0.2251], ["As", 0.875, 0.125, 0.2251], ["As", 0.625, 0.875, 0.2251], ["As", 0.875, 0.625, 0.2251], ["Ga", 0.0, 0.25, 0.1801], ["Ga", 0.25, 0.0, 0.1801], ["Ga", 0.0, 0.75, 0.1801], ["Ga", 0.25, 0.5, 0.1801], ["Ga", 0.5, 0.25, 0.1801], ["Ga", 0.75, 0.0, 0.1801], ["Ga", 0.5, 0.75, 0.1801], ["Ga", 0.75, 0.5, 0.1801], ["As", 0.125, 0.125, 0.1351], ["As", 0.375, 0.375, 0.1351], ["As", 0.125, 0.625, 0.1351], ["As", 0.375, 0.875, 0.1351], ["As", 0.625, 0.125, 0.1351], ["As", 0.875, 0.375, 0.1351], ["As", 0.625, 0.625, 0.1351], ["As", 0.875, 0.875, 0.1351], ["Ga", 0.0013, 0.9951, 0.0881], ["Ga", 0.2526, 0.2489, 0.0872], ["Ga", 0.9947, 0.5081, 0.0888], ["Ga", 0.2457, 0.7555, 0.0887], ["Ga", 0.496, 0.0067, 0.0862], ["Ga", 0.747, 0.2499, 0.0899], ["Ga", 0.496, 0.5038, 0.0931], ["Ga", 0.7522, 0.7485, 0.0904], ["As", 0.133, 0.3937, 0.0461], ["As", 0.3665, 0.1212, 0.036], ["As", 0.1143, 0.8594, 0.0372], ["As", 0.3751, 0.6277, 0.0474], ["As", 0.616, 0.3816, 0.0489], ["As", 0.8706, 0.1197, 0.0445], ["As", 0.6336, 0.8745, 0.0446], ["As", 0.87, 0.6316, 0.0412], ["Ga", 0.0096, 0.2532, 0.0117], ["Ga", 0.1897, 0.0168, 0.9911], ["Ga", 0.9911, 0.7292, 0.981], ["Ga", 0.2774, 0.4956, 0.9975], ["Ga", 0.4777, 0.286, 0.0013], ["Ga", 0.7874, 0.9575, 0.9977], ["Ga", 0.5131, 0.7382, 0.0045], ["Ga", 0.7135, 0.523, 0.003], ["Zr", 0.5368, 0.5261, 0.6843], ["O", 0.0807, 0.7633, 0.9264], ["O", 0.1172, 0.1589, 0.9846], ["O", 0.81, 0.0778, 0.5421], ["O", 0.7445, 0.3845, 0.808], ["Zr", 0.012, 0.6035, 0.5571], ["O", 0.1997, 0.3217, 0.9263], ["O", 0.1542, 0.7662, 0.7055], ["Ta", 0.044, 0.4543, 0.7402], ["O", 0.3508, 0.6606, 0.7912], ["Ta", 0.6071, 0.3432, 0.7794], ["O", 0.9474, 0.5038, 0.6092], ["Zr", 0.3335, 0.4782, 0.7951], ["O", 0.2561, 0.5704, 0.944], ["O", 0.2621, 0.0229, 0.5543], ["O", 0.5375, 0.8921, 0.8516], ["O", 0.6373, 0.1866, 0.6518], ["O", 0.8987, 0.8688, 0.9661], ["O", 0.5309, 0.443, 0.4969], ["O", 0.5775, 0.8713, 0.6584], ["Zr", 0.6452, 0.1466, 0.5332], ["O", 0.5045, 0.6318, 0.6348], ["Ta", 0.8984, 0.39, 0.8338], ["Zr", 0.9941, 0.9181, 0.9089], ["O", 0.9889, 0.4827, 0.7989], ["O", 0.832, 0.5615, 0.5422], ["O", 0.1377, 0.0023, 0.9323], ["O", 0.2228, 0.7477, 0.513], ["O", 0.5572, 0.7918, 0.7822], ["O", 0.6034, 0.3789, 0.7204], ["O", 0.8197, 0.8955, 0.8695], ["O", 0.6946, 0.0127, 0.9541], ["O", 0.4186, 0.7816, 0.7109], ["O", 0.9746, 0.7668, 0.5772], ["O", 0.9245, 0.0082, 0.6027], ["Zr", 0.422, 0.3623, 0.5364], ["O", 0.4465, 0.7644, 0.9523], ["O", 0.3647, 0.0358, 0.818], ["Zr", 0.3926, 0.8168, 0.8208], ["O", 0.9348, 0.2817, 0.5433], ["O", 0.2555, 0.8524, 0.6067], ["O", 0.1208, 0.9597, 0.6492], ["O", 0.8074, 0.0558, 0.6885], ["O", 0.8058, 0.7205, 0.7935], ["O", 0.2653, 0.6323, 0.6651], ["O", 0.9567, 0.583, 0.7197], ["Ta", 0.9509, 0.9968, 0.6603], ["O", 0.9107, 0.2221, 0.816], ["O", 0.9434, 0.8382, 0.6775], ["O", 0.1882, 0.5438, 0.753], ["O", 0.2285, 0.1872, 0.6516], ["Zr", 0.5302, 0.0655, 0.8378], ["O", 0.5317, 0.2117, 0.8011], ["O", 0.7192, 0.1996, 0.7449], ["O", 0.6627, 0.6016, 0.4697], ["O", 0.2342, 0.5462, 0.8605], ["O", 0.1642, 0.1661, 0.8598], ["Zr", 0.896, 0.7432, 0.7405], ["O", 0.0862, 0.1522, 0.4875], ["O", 0.3799, 0.8833, 0.4789], ["O", 0.3903, 0.4162, 0.6553], ["O", 0.8534, 0.4073, 0.4642], ["Ta", 0.5307, 0.6539, 0.9157], ["O", 0.6117, 0.6268, 0.9737], ["O", 0.1408, 0.0661, 0.7767], ["O", 0.9614, 0.3056, 0.9588], ["O", 0.1781, 0.3965, 0.6086], ["O", 0.7668, 0.4459, 0.9557], ["Zr", 0.5249, 0.065, 0.6687], ["Ta", 0.9801, 0.1333, 0.5453], ["Ta", 0.1342, 0.9092, 0.8001], ["O", 0.6971, 0.2692, 0.4931], ["Ta", 0.6315, 0.1359, 0.9244], ["O", 0.4886, 0.0999, 0.9002], ["O", 0.3977, 0.037, 0.6261], ["O", 0.7007, 0.872, 0.5824], ["Zr", 0.8538, 0.881, 0.5498], ["O", 0.2705, 0.8487, 0.7696], ["O", 0.7078, 0.4466, 0.6557], ["Zr", 0.7015, 0.8069, 0.8341], ["O", 0.7218, 0.6541, 0.6099], ["O", 0.3264, 0.3435, 0.8426], ["O", 0.0233, 0.9561, 0.8449], ["O", 0.0267, 0.8148, 0.7732], ["O", 0.6892, 0.4035, 0.5684], ["O", 0.8057, 0.8052, 0.4975], ["O", 0.7542, 0.8588, 0.73], ["O", 0.6422, 0.6575, 0.7089], ["O", 0.9189, 0.3333, 0.7295], ["Zr", 0.2557, 0.1958, 0.8104], ["Ta", 0.2884, 0.6883, 0.7295], ["O", 0.6548, 0.6923, 0.8799], ["O", 0.4767, 0.7914, 0.5682], ["Zr", 0.8563, 0.0605, 0.8418], ["Ta", 0.7394, 0.0326, 0.7451], ["Zr", 0.9978, 0.1807, 0.7547], ["O", 0.4024, 0.7139, 0.8764], ["O", 0.0959, 0.1532, 0.5911], ["Ta", 0.9106, 0.4475, 0.9296], ["O", 0.4217, 0.165, 0.7019], ["O", 0.8441, 0.4993, 0.8756], ["Ta", 0.283, 0.5175, 0.6184], ["Ta", 0.7819, 0.5029, 0.6038], ["O", 0.3762, 0.5066, 0.5704], ["O", 0.8882, 0.2814, 0.6418], ["Zr", 0.7538, 0.2836, 0.6829], ["O", 0.5695, 0.0407, 0.4959], ["O", 0.485, 0.502, 0.9048], ["O", 0.5938, 0.257, 0.9601], ["O", 0.9846, 0.5733, 0.955], ["Zr", 0.3256, 0.8562, 0.5441], ["O", 0.8959, 0.0314, 0.7726], ["O", 0.9878, 0.3391, 0.8831], ["O", 0.2932, 0.3101, 0.502], ["O", 0.3285, 0.3245, 0.759], ["O", 0.5057, 0.2265, 0.5596], ["Zr", 0.0842, 0.1937, 0.9172], ["Zr", 0.3147, 0.2977, 0.6954], ["O", 0.7059, 0.1514, 0.8709], ["Zr", 0.0645, 0.2827, 0.6398], ["O", 0.4037, 0.5468, 0.7258], ["Ta", 0.5907, 0.7688, 0.6101], ["Zr", 0.725, 0.4574, 0.5078], ["O", 0.9864, 0.9717, 0.5133], ["Zr", 0.1354, 0.766, 0.6423], ["O", 0.1329, 0.3745, 0.6928], ["O", 0.5769, 0.9918, 0.7281], ["O", 0.2165, 0.8269, 0.8483], ["O", 0.1604, 0.6286, 0.5964], ["Zr", 0.3161, 0.4234, 0.9029], ["O", 0.6959, 0.0018, 0.8067], ["Ta", 0.2372, 0.0417, 0.6131], ["O", 0.3818, 0.3898, 0.9734], ["O", 0.0486, 0.5558, 0.4991], ["O", 0.1146, 0.2967, 0.776], ["O", 0.9298, 0.0906, 0.902], ["O", 0.5108, 0.4613, 0.7996], ["Ta", 0.5816, 0.8056, 0.723], ["O", 0.0216, 0.1343, 0.6904], ["Zr", 0.2289, 0.6894, 0.8963]]}, "structure_after_r2scan": {"lattice_angstrom": [[11.336, 0.0, 0.0], [0.0, 11.336, 0.0], [0.0, 0.0, 31.476]], "sites_fractional": [["Ga", 0.0284, 0.009, 0.4558], ["Ga", 0.2272, 0.2346, 0.459], ["Ga", 0.987, 0.4901, 0.4523], ["Ga", 0.2742, 0.7754, 0.4537], ["Ga", 0.4932, 0.9895, 0.4485], ["Ga", 0.772, 0.2656, 0.4455], ["Ga", 0.5284, 0.5195, 0.4392], ["Ga", 0.7392, 0.7378, 0.4509], ["As", 0.1243, 0.3717, 0.4098], ["As", 0.3702, 0.1297, 0.4091], ["As", 0.1322, 0.8769, 0.4076], ["As", 0.3724, 0.6299, 0.407], ["As", 0.6322, 0.3711, 0.3981], ["As", 0.8818, 0.1149, 0.4089], ["As", 0.6233, 0.8698, 0.405], ["As", 0.8826, 0.632, 0.4059], ["Ga", 0.0009, 0.2492, 0.362], ["Ga", 0.2539, 0.0042, 0.3612], ["Ga", 0.0028, 0.7535, 0.3608], ["Ga", 0.2468, 0.4966, 0.3622], ["Ga", 0.4949, 0.2468, 0.36], ["Ga", 0.7488, 0.9978, 0.3614], ["Ga", 0.4993, 0.7502, 0.3595], ["Ga", 0.7587, 0.507, 0.3594], ["As", 0.125, 0.125, 0.3151], ["As", 0.375, 0.375, 0.3151], ["As", 0.125, 0.625, 0.3151], ["As", 0.375, 0.875, 0.3151], ["As", 0.625, 0.125, 0.3151], ["As", 0.875, 0.375, 0.3151], ["As", 0.625, 0.625, 0.3151], ["As", 0.875, 0.875, 0.3151], ["Ga", 0.0, 0.0, 0.2701], ["Ga", 0.25, 0.25, 0.2701], ["Ga", 0.0, 0.5, 0.2701], ["Ga", 0.25, 0.75, 0.2701], ["Ga", 0.5, 0.0, 0.2701], ["Ga", 0.75, 0.25, 0.2701], ["Ga", 0.5, 0.5, 0.2701], ["Ga", 0.75, 0.75, 0.2701], ["As", 0.125, 0.375, 0.2251], ["As", 0.375, 0.125, 0.2251], ["As", 0.125, 0.875, 0.2251], ["As", 0.375, 0.625, 0.2251], ["As", 0.625, 0.375, 0.2251], ["As", 0.875, 0.125, 0.2251], ["As", 0.625, 0.875, 0.2251], ["As", 0.875, 0.625, 0.2251], ["Ga", 0.0, 0.25, 0.1801], ["Ga", 0.25, 0.0, 0.1801], ["Ga", 0.0, 0.75, 0.1801], ["Ga", 0.25, 0.5, 0.1801], ["Ga", 0.5, 0.25, 0.1801], ["Ga", 0.75, 0.0, 0.1801], ["Ga", 0.5, 0.75, 0.1801], ["Ga", 0.75, 0.5, 0.1801], ["As", 0.125, 0.125, 0.1351], ["As", 0.375, 0.375, 0.1351], ["As", 0.125, 0.625, 0.1351], ["As", 0.375, 0.875, 0.1351], ["As", 0.625, 0.125, 0.1351], ["As", 0.875, 0.375, 0.1351], ["As", 0.625, 0.625, 0.1351], ["As", 0.875, 0.875, 0.1351], ["Ga", 0.002, 0.993, 0.088], ["Ga", 0.2532, 0.2473, 0.0876], ["Ga", 0.9957, 0.5068, 0.0893], ["Ga", 0.246, 0.7541, 0.0888], ["Ga", 0.4968, 0.0054, 0.0868], ["Ga", 0.7485, 0.2475, 0.0901], ["Ga", 0.4972, 0.5022, 0.0932], ["Ga", 0.7528, 0.7477, 0.0905], ["As", 0.1325, 0.3911, 0.0464], ["As", 0.3664, 0.1174, 0.0363], ["As", 0.1144, 0.856, 0.037], ["As", 0.3747, 0.6244, 0.0476], ["As", 0.6169, 0.3778, 0.0493], ["As", 0.8693, 0.1153, 0.0442], ["As", 0.6339, 0.8739, 0.0452], ["As", 0.8704, 0.6278, 0.0414], ["Ga", 0.0094, 0.2488, 0.0127], ["Ga", 0.1912, 0.0136, 0.9915], ["Ga", 0.9905, 0.7221, 0.981], ["Ga", 0.2765, 0.4905, 0.9981], ["Ga", 0.4781, 0.2813, 0.0024], ["Ga", 0.7876, 0.9522, 0.9973], ["Ga", 0.5133, 0.7369, 0.0062], ["Ga", 0.7136, 0.5193, 0.0038], ["Zr", 0.5396, 0.5326, 0.678], ["O", 0.0826, 0.7568, 0.9266], ["O", 0.1177, 0.1553, 0.9854], ["O", 0.8453, 0.0913, 0.5448], ["O", 0.7466, 0.3789, 0.8034], ["Zr", 0.9902, 0.5919, 0.5584], ["O", 0.1943, 0.3194, 0.9259], ["O", 0.1709, 0.7194, 0.7034], ["Ta", 0.0529, 0.4426, 0.7433], ["O", 0.3607, 0.6498, 0.7953], ["Ta", 0.6087, 0.339, 0.7754], ["O", 0.8851, 0.5463, 0.613], ["Zr", 0.337, 0.4647, 0.7991], ["O", 0.2575, 0.5639, 0.9443], ["O", 0.2602, 0.0317, 0.5557], ["O", 0.5391, 0.8892, 0.8524], ["O", 0.6546, 0.1848, 0.6469], ["O", 0.8978, 0.8622, 0.9658], ["O", 0.5222, 0.4312, 0.4889], ["O", 0.5888, 0.8725, 0.6576], ["Zr", 0.6571, 0.1209, 0.5384], ["O", 0.5851, 0.639, 0.6247], ["Ta", 0.8956, 0.3818, 0.834], ["Zr", 0.9946, 0.9109, 0.9095], ["O", 0.9963, 0.4717, 0.8022], ["O", 0.814, 0.5578, 0.5384], ["O", 0.1359, 0.9974, 0.9332], ["O", 0.2342, 0.7511, 0.5098], ["O", 0.5532, 0.7906, 0.782], ["O", 0.6053, 0.3916, 0.7172], ["O", 0.8206, 0.8883, 0.8691], ["O", 0.6922, 0.0056, 0.9542], ["O", 0.4217, 0.775, 0.7092], ["O", 0.9797, 0.7609, 0.5617], ["O", 0.9016, 0.9482, 0.6113], ["Zr", 0.4431, 0.3478, 0.5356], ["O", 0.4475, 0.7646, 0.954], ["O", 0.3686, 0.0279, 0.8183], ["Zr", 0.3954, 0.8138, 0.8233], ["O", 0.9832, 0.2918, 0.5388], ["O", 0.2664, 0.8498, 0.6014], ["O", 0.1281, 0.9358, 0.651], ["O", 0.8113, 0.0339, 0.6896], ["O", 0.8027, 0.7035, 0.7967], ["O", 0.3172, 0.6358, 0.6466], ["O", 0.9612, 0.5685, 0.724], ["Ta", 0.956, 0.968, 0.6643], ["O", 0.9118, 0.2144, 0.8163], ["O", 0.9434, 0.8204, 0.6882], ["O", 0.1982, 0.53, 0.7578], ["O", 0.237, 0.1719, 0.6537], ["Zr", 0.535, 0.0628, 0.8375], ["O", 0.5407, 0.2049, 0.7989], ["O", 0.7179, 0.1992, 0.739], ["O", 0.6534, 0.602, 0.4665], ["O", 0.2443, 0.5339, 0.861], ["O", 0.165, 0.1559, 0.8611], ["Zr", 0.8928, 0.7264, 0.7436], ["O", 0.1044, 0.1414, 0.4828], ["O", 0.3814, 0.8939, 0.4745], ["O", 0.3893, 0.4122, 0.6521], ["O", 0.8496, 0.4044, 0.4636], ["Ta", 0.5313, 0.6523, 0.9182], ["O", 0.6127, 0.6256, 0.9754], ["O", 0.1437, 0.0532, 0.7775], ["O", 0.9585, 0.2978, 0.9597], ["O", 0.1645, 0.3746, 0.6104], ["O", 0.7642, 0.4389, 0.9569], ["Zr", 0.5396, 0.0648, 0.665], ["Ta", 0.0084, 0.1397, 0.5398], ["Ta", 0.1332, 0.8968, 0.8009], ["O", 0.7046, 0.2644, 0.5001], ["Ta", 0.6312, 0.1308, 0.9251], ["O", 0.4899, 0.0944, 0.8996], ["O", 0.4029, 0.0244, 0.6279], ["O", 0.6681, 0.9547, 0.5758], ["Zr", 0.8597, 0.8843, 0.5472], ["O", 0.2738, 0.8362, 0.7703], ["O", 0.6887, 0.4507, 0.6475], ["Zr", 0.7013, 0.8007, 0.8345], ["O", 0.7431, 0.7351, 0.5835], ["O", 0.3329, 0.3288, 0.8449], ["O", 0.0237, 0.9468, 0.8447], ["O", 0.03, 0.7984, 0.7738], ["O", 0.6354, 0.4472, 0.5633], ["O", 0.7857, 0.8212, 0.4966], ["O", 0.7514, 0.8511, 0.7357], ["O", 0.6398, 0.6543, 0.7092], ["O", 0.9294, 0.3246, 0.731], ["Zr", 0.2559, 0.1842, 0.8119], ["Ta", 0.3044, 0.678, 0.7359], ["O", 0.6534, 0.6922, 0.8817], ["O", 0.4796, 0.7993, 0.5628], ["Zr", 0.8561, 0.0541, 0.8421], ["Ta", 0.74, 0.0314, 0.744], ["Zr", 0.0013, 0.1706, 0.7553], ["O", 0.4012, 0.7135, 0.879], ["O", 0.079, 0.1251, 0.5967], ["Ta", 0.9073, 0.4395, 0.9303], ["O", 0.4452, 0.1742, 0.6979], ["O", 0.8381, 0.488, 0.876], ["Ta", 0.2753, 0.4968, 0.6137], ["Ta", 0.7283, 0.5565, 0.597], ["O", 0.3635, 0.4872, 0.5657], ["O", 0.8945, 0.2886, 0.6432], ["Zr", 0.7505, 0.2984, 0.6776], ["O", 0.5821, 0.0442, 0.4922], ["O", 0.4858, 0.5007, 0.9067], ["O", 0.5908, 0.2516, 0.9604], ["O", 0.9827, 0.5666, 0.9543], ["Zr", 0.3289, 0.8674, 0.5386], ["O", 0.8957, 0.0275, 0.7729], ["O", 0.9816, 0.3289, 0.8839], ["O", 0.3134, 0.2853, 0.5035], ["O", 0.3366, 0.3146, 0.7597], ["O", 0.5243, 0.2114, 0.5621], ["Zr", 0.0819, 0.1878, 0.9183], ["Zr", 0.3236, 0.2938, 0.6957], ["O", 0.7075, 0.1463, 0.8717], ["Zr", 0.0651, 0.2601, 0.6449], ["O", 0.4053, 0.5434, 0.7231], ["Ta", 0.6042, 0.8147, 0.6003], ["Zr", 0.7093, 0.455, 0.5036], ["O", 0.9952, 0.9654, 0.5108], ["Zr", 0.1743, 0.7457, 0.6406], ["O", 0.1417, 0.3638, 0.6954], ["O", 0.578, 0.9903, 0.7263], ["O", 0.2165, 0.817, 0.8485], ["O", 0.1362, 0.6049, 0.6023], ["Zr", 0.321, 0.413, 0.905], ["O", 0.6972, 0.9989, 0.8067], ["Ta", 0.2405, 0.0297, 0.6151], ["O", 0.3794, 0.3824, 0.9741], ["O", 0.0421, 0.5476, 0.5017], ["O", 0.1207, 0.2843, 0.7781], ["O", 0.9298, 0.0824, 0.9022], ["O", 0.5142, 0.453, 0.7995], ["Ta", 0.5839, 0.8056, 0.7228], ["O", 0.0236, 0.1193, 0.6919], ["Zr", 0.229, 0.6792, 0.8966]]}, "definitions": "The barrier for holes is the channel's valence edge less the insulator's, and that for electrons is the insulator's conduction edge less the channel's. By our own rule, the glass's valence edge passes over one filled level for every 20 anions, which in oxides usually puts it 0.2 to 0.7 eV under the highest, and with nitrogen can put it further. Its conduction edge passes over up to as many empty levels that are spread over fewer than ten atoms.", "run_times": ["r²SCAN and HSE06 on the channel's crystal in our DFT code (8 atoms): 46 s on 16 vCPUs (Intel Xeon).", "melt, quench and vibrations of the glass with PET-MAD, 6 runs (96 atoms): 2,016 to 2,925 s each on 4 vCPUs (AMD EPYC).", "r²SCAN relaxation of the glass in our DFT code, 6 runs (96 atoms): 234 to 653 s each on 16 vCPUs (AMD EPYC, Intel Xeon).", "levels of the glass in our DFT code, once with HSE06 and twice with dielectric-dependent PBE0, 6 runs (96 atoms): 194 to 673 s each on 16 vCPUs (AMD EPYC, Intel Xeon).", "melt and quench of the insulator on the channel with PET-MAD, 10 runs (228 atoms): 960 to 3,645 s each on 16 vCPUs (AMD EPYC).", "r²SCAN relaxation of the stack in our DFT code, 10 runs (228 atoms): 246 to 506 s each on 16 vCPUs (AMD EPYC, Intel Xeon)."]}